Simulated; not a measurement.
{"formula": "C12H8Br2CoN4", "space_group": "Pnnm", "property": "orbital make-up of the electronic states", "method": {"name": "r²SCAN+rVV10, with Löwdin's projections of the states", "program": "our DFT code", "known_error": "In our tests on 61 crystals, our DFT code and VASP agreed within 0.05 eV on a centre and 1 point on a share nine times in ten, but another choice of orbitals often changes a share by 10 to 60% of itself, and typically moves a centre by 0.1 eV, or by 0.3 for an early metal's d and 0.7 for a metal's p."}, "notes": ["Our DFT code projects the states on free atoms' orbitals, made orthogonal by Löwdin's method, and our own script averages over energy, so counts and shares are approximate.", "A shell's centre is the mean energy of the middle 80% of its filled states, over all its element's atoms, and its marks are the means around their 10% and 90% points. Its count includes its share of the bonds, so a formally empty shell has one too.", "What a shell has below the lowest energy that is counted, as in the 2s bands of N, O and F, is left out, so its count can be short.", "Energies are from the valence-band top, and states are counted down to −12 eV. A shell may have gaps between its marks, so its centre is a mean and needn't be a level. Weight in a distant band can pull a mark far out, and the centre too.", "The shares of the highest filled and the lowest empty state are means over any states that are degenerate with them. Those within 0.3 eV can differ, since a flatter band nearby can outweigh that state.", "The rest of the states lies in shells that aren't named, such as most elements' outer s, or in no orbital, as between the atoms. Most metals' empty p shells aren't projected on, so their neighbours' counts and shares take in part of that weight.", "These states are calculated without spin–orbit coupling, which would split Br 4p.", "The remaining notes are on the crystal's structure and ground state.", "Without a U, the gap in r²SCAN+rVV10 of a compound with moments on an open d shell can be several times too narrow.", "r²SCAN+rVV10 can choose the wrong magnetic order, or give one to a crystal that really has none."], "caution": "The crystal's structure or ground state is in some doubt; see the notes after the results.", "structure": {"cell": {"a": 7.183, "b": 26.596, "c": 3.701}, "sites": [["Co", "2a", 0, 0, 0], ["C", "4g", 0.0587, 0.1128, 0], ["C", "4g", 0.1478, 0.1589, 0], ["C", "4g", 0.3356, 0.0695, 0], ["C", "4g", 0.3421, 0.1592, 0], ["C", "4g", 0.4375, 0.1135, 0], ["C", "4g", 0.4445, 0.2051, 0], ["N", "4g", 0.1492, 0.0687, 0], ["N", "4g", 0.4663, 0.7587, 0], ["H", "4g", 0.0694, 0.1935, 0], ["H", "4g", 0.0916, 0.8894, 0], ["H", "4g", 0.4052, 0.0334, 0], ["H", "4g", 0.4122, 0.8882, 0], ["Br", "4g", 0.2784, 0.4665, 0]], "relaxed_in": "r²SCAN+rVV10", "starting_structure": "a measured one from the Crystallography Open Database"}, "values": {"filled_shells": {"Co 3d": {"electrons_per_atom": 7.3, "centre_eV": -2.12, "lower_mark_eV": -4.2, "upper_mark_eV": -0.2}, "C 2p": {"electrons_per_atom": 2.5, "centre_eV": -5.54, "lower_mark_eV": -9.1, "upper_mark_eV": -2.3}, "N 2p": {"electrons_per_atom": 3.4, "centre_eV": -4.45, "lower_mark_eV": -7.6, "upper_mark_eV": -2.7}, "H 1s": {"electrons_per_atom": 0.6, "centre_eV": -6.61, "lower_mark_eV": -9.8, "upper_mark_eV": -4.2}, "Br 4p": {"electrons_per_atom": 5.6, "centre_eV": -2.03, "lower_mark_eV": -3.8, "upper_mark_eV": -0.8}}, "shares_within_0.3_eV_of_the_valence_band_top_percent": {"Co 3d": 69, "Br 4p": 22, "N 2p": 4, "C 2p": 3, "the rest": 2}, "shares_within_0.3_eV_of_the_conduction_band_bottom_percent": {"Co 3d": 46, "C 2p": 30, "N 2p": 19, "Br 4p": 2, "the rest": 3}, "shares_of_the_highest_filled_state_percent": {"Co 3d": 66, "Br 4p": 28, "C 2p": 4, "N 2p": 1}, "shares_of_the_lowest_empty_state_percent": {"Co 3d": 97, "the rest": 2}, "other_spins_edge_below_the_valence_band_top_eV": 0.11, "other_spins_edge_above_the_conduction_band_bottom_eV": 0.07, "top_and_bottom_have_opposite_spins": false}, "ground_state": {"method": "r²SCAN+rVV10", "program": "our DFT code", "energy_above_hull_meV_per_atom": 291, "magnetic_order": "ferromagnetic", "kind_of_order_is_decided_in_this_method": false}, "notes_on_the_results": {"notes": ["The remaining notes are on the crystal's structure and ground state.", "The magnetic order is undecided, since the lowest states are too close to rank with confidence."]}, "run_times": {"this_property": ["Our DFT code, r²SCAN+rVV10 single point with density of states (54 atoms, 84 k-points, 360-point k-mesh for the density of states, spin-polarised): 11 min on 16 vCPUs (Intel Xeon)."]}}